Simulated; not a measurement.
{"formula": "Ge3Te2Se", "space_group": "Pmmn", "property": "dielectric response", "method": {"name": "r²SCAN perturbation theory for the field, and r²SCAN+rVV10 finite displacements for the vibrations, at 0 K", "program": "dft", "known_error": "In our tests against measurements, in r²SCAN, electronic permittivities of main-group and closed-shell compounds were typically 4% too high (65 crystals)."}, "notes": ["The indices and the reflectance, at normal incidence, hold well below the gap and above the vibrations, and the polarisability is by Clausius and Mossotti's relation. A single permittivity is a mean over directions, and the single index and the reflectance follow from the mean electronic permittivity. The principal indices are listed lowest first, and the birefringence is their spread.", "Tensors have x along a and y in the plane of a and b, and a Born tensor is that of the atom at its site's listed position, with a row for each direction of the field. An element's sites are numbered in the structure's order.", "The listed frequencies are harmonic, at Γ and transverse, with each degenerate set given once, and a negative one is imaginary. Stability away from Γ wasn't calculated.", "The values leave out spin–orbit coupling."], "caution": "Some of these results are doubtful; see the notes after them.", "structure": {"origin_choice": 2, "cell": {"a": 4.131, "b": 12.363, "c": 5.924}, "sites": [["Ge", "2a", 0.25, 0.25, 0.2022], ["Ge", "4e", 0.25, 0.5897, 0.236], ["Te", "4e", 0.25, 0.5792, 0.7482], ["Se", "2a", 0.25, 0.25, 0.7727]], "relaxed_in": "r²SCAN+rVV10", "starting_structure": "a calculated one from the Alexandria database"}, "values": {"static_permittivity": null, "electronic_permittivity": 60.8, "ionic_permittivity": null, "refractive_index": 7.8, "principal_refractive_indices": [6.964, 8.077, 8.293], "birefringence": 1.328, "reflectance_below_the_gap": 0.597, "electronic_polarisability_Å3_per_formula_unit": 34.4, "static_permittivity_tensor": null, "electronic_permittivity_tensor": [[68.8, 0, 0], [0, 65.2, 0], [0, 0, 48.5]], "born_charges_e": [{"site": "Ge1", "mean": 6.42, "tensor": [[8.12, 0, 0], [0, 8.45, 0], [0, 0, 2.68]]}, {"site": "Ge2", "mean": 8.75, "tensor": [[9.17, 0, 0], [0, 8.78, -0.88], [0, -0.21, 8.3]]}, {"site": "Te", "mean": -8.32, "tensor": [[-8.72, 0, 0], [0, -8.5, -0.41], [0, -0.02, -7.74]]}, {"site": "Se", "mean": -7.27, "tensor": [[-9.02, 0, 0], [0, -9.0, 0], [0, 0, -3.8]]}], "infrared_active_frequencies_cm-1": [-100, -96, -20, 43, 46, 78, 90, 96, 105, 117, 140, 152, 171], "permittivity_that_each_adds": null, "other_optical_frequencies_cm-1": [-45, -32, 44, 58, 61, 68, 69, 74, 75, 83, 91, 91, 103, 107, 107, 114, 125, 127, 164, 174], "highest_polar_longitudinal_frequency_cm-1": 179}, "ground_state": {"method": "r²SCAN+rVV10", "program": "dft", "energy_above_hull_meV_per_atom": 67, "magnetic_order": "none"}, "notes_on_the_results": {"notes": ["The least direct gap is only 0.32 eV in r²SCAN+rVV10, whose gaps are usually too narrow, so the electronic permittivity and the figures that grow with it may be too large. In our tests r²SCAN's ε∞ was 7% above measurement in GaAs, but 29% in Cu₂O, whose band edge has d states.", "The static permittivity is too unsure to count as a result. A vibration at Γ is imaginary, at 100i cm⁻¹, so in r²SCAN+rVV10 the crystal would distort, unless zero-point motion or heat holds it. The ions' response holds only at a minimum. Moving the atoms along the vibration at 100i cm⁻¹ would lower the space group to Pmn2_1. From the electrons and the real vibrations alone, the static permittivity would be 71.8 along a, 81.3 along b and 54.3 along c, with a mean of 69.1. That leaves out a polar vibration that came out imaginary or at zero, so a real crystal's value may be far higher for a field along that vibration's dipole.", "The lowest optical vibration's kinetic energy is 60% Ge, 20% Se and 20% Te, and the highest one's 57% Ge and 38% Se.", "By site, the lowest vibration's kinetic energy is 51% Ge2, 20% Se and 20% Te.", "With so narrow a gap the electronic permittivity can be far off.", "The structure's symmetry forbids piezoelectricity.", "The remaining notes are on the crystal's structure and ground state.", "Another structure of this formula, one from OQMD in space group P3m1, lies 22 meV per atom below the crystal.", "In r²SCAN+rVV10, a gap as narrow as this crystal's is often half the real one, or less."]}, "run_times": {"this_property": ["r²SCAN+rVV10 finite-difference Γ-point phonons with their ground state (12 atoms, 150 k-points): 3.2 min on 16 vCPUs (Intel Xeon).", "r²SCAN DFPT permittivity and Born charges with their ground state (12 atoms, 150 k-points, 1,200-point k-mesh for the density and further k-points of its own for the field's response): 5.4 min on 16 vCPUs (AMD EPYC).", "Together these used 2.3 vCPU-hours."]}}